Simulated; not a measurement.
{"property": "capture of carriers at a defect's level", "host": "cubic BN", "formula": "BN", "space_group": "F-43m", "defect": "Ni on a site of B", "symbol": "Ni_B", "level": "(0/-1)", "series": ["Capture at the levels of Ni_B in cubic BN", "Capture at the (0/-1) level of Ni_B in cubic BN, alone and with a neighbouring defect", "Capture at the (0/-1) level of defects on a site of B in cubic BN", "Capture at the (0/-1) level of Ni on a cation's site, in several hosts"], "method": "Every value is calculated by DFT, and not measured, in our plane-wave PAW DFT code. Each is under its method's name: the screened hybrid HSE06; DD-r²SCAN, which is r²SCAN with a share of 1/ε∞ = 0.224 of unscreened exact exchange; the middle-range hybrid HISS; or plain r²SCAN, whose gap is too narrow. The cell has 216 sites, on r²SCAN's lattice, with one mean-value k-point and smooth cutoffs centred on 480 eV (HSE06 and HISS) and 510 eV (DD-r²SCAN and r²SCAN). Each charge's start came from a search of many sites, shapes and spins in r²SCAN and HSE06. HSE06 relaxed those starts. To find two states that a downhill path joins, one charge's structure is then given the other charge and relaxed. Each method relaxed both states at those spins, and followed each along the line through the minima, with closed shells kept unpolarised. Lower electronic states were searched for at both minima's structures, and not at the other points. The points take a looser SCF tolerance than the default, which moved a test's energy by under 0.2 meV. Where the carrier leaves its orbital on the defect, the difference of the two curves is extended as a straight line. Levels have Kumagai and Oba's correction (Phys. Rev. B 89, 195205), and count from that method's own band edges. The ions beyond the cell are added, as a second vibration that a point charge displaces, to the relaxation energies, Huang–Rhys factors, light, barriers and cross-sections. Cross-sections follow Alkauskas, Yan and Van de Walle (Phys. Rev. B 90, 075202), on each method's anharmonic curves. All take HSE06's electron–phonon coupling with the bands within 26 meV of the edge, uncorrected for the cell's charge, and a point charge's Sommerfeld factor at HSE06's harmonic mean mass. That analysis is by our own code. There is no spin–orbit coupling, dispersion term, vibrational entropy or narrowing of the gap by vibrations.", "lab_check": {"result": "This kind missed most of the marks that were set before it was compared with measurements. Only its levels passed. The figures are HSE06's, mostly for Si, Ge and GaN, and no gate oxide or silicon nitride was checked.", "levels": "Passed in HSE06 and DD-r²SCAN, and missed in the other two. 55 of 57 were found, and missed by 0.13 eV on average (10% of the gap), and by up to 0.67. DD-r²SCAN's missed by 0.13, HISS's by 0.18 and r²SCAN's by 0.28. Differences within a host missed by 0.14 eV, which is 90% of their mean size, though those over 0.2 eV had the right sign in 93% of pairs. The only three in oxides (Ga₂O₃ and ZnO) were all about 0.4 eV too shallow (34 to 71% of their depth). HSE06's gaps of GaN and AlN are 8% too narrow, and the other hybrids' 5 to 16% too wide. Oxides' gaps may be further off.", "relaxation_energies": "Missed. 20 were too large by 0.17 eV on average (53% of the measured mean), as an offset and not a factor, and the other hybrids' were larger still. In GaN about 0.07 eV of that comes from how the measured ones are defined. Changes within a host were good to 28%, and those over 0.1 eV had the right sign in 96% of pairs. Ten phonon energies were 37% too low, largely as they leave out the ions beyond the cell.", "light": "Missed. All 16 energies were too low, by 0.45 eV on average (17%; DD-r²SCAN's missed by 12% and HISS's by 11%) and by up to 1.3 in ZnO, though changes over 0.2 eV within a host all had the right sign. Ten widths in GaN were within 11% on average, but their order was unreliable.", "cross_sections": "Missed badly. 30 of 44 got a value. The 16 that release under three times their relaxation energy were off by a median factor of 10, and by up to 10⁵. The other 14 were off by a median factor of about 6,000, and by up to 10¹⁰ or more, nearly all too low, as were all 7 at attractive centres.", "barriers": "Missed. The cross-sections' own had a value for only 11, which missed by 0.02 eV on average, or as much as their size. Of the 16 classical barriers on the curves, 8 were under 0.1 eV, and the rest were 0.12 to 2.3 eV. So a high barrier or a small cross-section here doesn't show that the real capture is slow."}, "known_error": "A random sample, of 69 levels of 25 defects, was repeated in HSE06 in a cell about twice as large, at one k-point. In gaps over 2 eV the levels moved by 0.3% of the gap on average, the relaxation energies by 1.5% of their mean and the barriers by 5% of theirs. In narrower gaps those were 1.3%, 7% and 27%, the last mostly in a few cases. Cross-sections typically moved under twofold, but at worst by over 10⁵ (in Ge). By the later, fuller set of those repeats, about one in nine distances between the minima, and one in seven Huang–Rhys factors, moved by 10% or more. Searching 26 crossings in all coordinates changed their barriers by about 20% of their mean, and lowered 5 by over 0.1 eV. In a small cell, VASP's HSE06 repeated 172 sums of the two relaxation energies to 0.3% of their mean in the wider gaps, and to 0.5% in the narrower. In one more it ended in another electronic state, and was 55% higher. A barrier that rests on an extended curve is rough. Searching 47 defects again, with three times the random moves, found a state that was over 0.1 eV lower at 5 of their 154 stable charges (3%), all in oxides.", "definitions": "Q is the mass-weighted distance along the straight line from the higher charge's minimum (x = 0) to the lower's (x = 1). A charge's relaxation energy is its energy at the other's structure above its own minimum. Its phonon energy is from the cell's curvature along Q about that minimum, and its Huang–Rhys factor counts the phonons in its relaxation. A barrier on the curves is the least classical energy at which the two states meet, with the carrier at its band's edge. Tunnelling or a crossing off the line can make a real activation energy far lower, and a repulsive centre's field adds to it. Marcus's is (released − λ)²/4λ, for the mean relaxation energy λ, where the two are within twofold. A capture is inverted if it releases more than the final charge's relaxation energy. Light's energies are vertical ones, between the level and that band's edge. They're given where they lie in the gap and both charges keep the carrier on the defect, and don't show that it glows. A width is at half height, for a Gaussian. It takes one vibration along the line for all those in the cell, and so is narrower than they would give wherever soft and stiff ones both take part. A cross-section is for direct capture by many phonons alone, into one final structure, and is the coefficient over √(3kT/m), with the density-of-states mass. It leaves out capture through excited or hydrogen-like states, other vibrations, Auger capture and light, so a real one can be far larger. The carrier is taken to be in its band, though many oxides trap holes by themselves. A host's atom between the sites, with an empty site beside it, has sometimes just swung aside by about 1 Å, with its bonds whole. A small v is a vacancy.", "band_gap_eV": {"HSE06": 5.79, "DD-r²SCAN": 6.68, "HISS": 6.65, "r²SCAN": 5.0}, "level_above_valence_band_eV": {"HSE06": 2.71, "DD-r²SCAN": 3.0, "HISS": 2.9, "r²SCAN": 2.42}, "distance_between_the_minima_u½Å": {"HSE06": 0.7, "DD-r²SCAN": 0.74, "HISS": 0.68, "r²SCAN": 0.75}, "longest_move_of_an_atom_Å": {"HSE06": 0.09, "DD-r²SCAN": 0.09, "HISS": 0.09, "r²SCAN": 0.08}, "part_of_each_relaxation_energy_from_ions_beyond_the_cell_eV": 0.15, "states": [{"charge": 0, "net_spin_μB": 3, "structure_in_HSE06": "One Ni lies on a 4-fold site of B, with 4 N at 1.78 Å.", "relaxation_energy_eV": {"HSE06": 0.45, "DD-r²SCAN": 0.49, "HISS": 0.49, "r²SCAN": 0.42}, "phonon_energy_meV": {"HSE06": 71, "DD-r²SCAN": 71, "HISS": 77, "r²SCAN": 64}, "Huang_Rhys_factor": {"HSE06": 5.2, "DD-r²SCAN": 5.6, "HISS": 5.3, "r²SCAN": 5.2}}, {"charge": -1, "net_spin_μB": 2, "structure_in_HSE06": "One Ni lies on a 4-fold site of B, with 4 N at 1.81 to 1.82 Å.", "relaxation_energy_eV": {"HSE06": 0.47, "DD-r²SCAN": 0.51, "HISS": 0.5, "r²SCAN": 0.44}, "phonon_energy_meV": {"HSE06": 74, "DD-r²SCAN": 74, "HISS": 80, "r²SCAN": 66}, "Huang_Rhys_factor": {"HSE06": 5.2, "DD-r²SCAN": 5.7, "HISS": 5.4, "r²SCAN": 5.3}}], "electron_capture": {"reaction": "Ni_B(0) + e⁻ → Ni_B(-1)", "centre": "neutral", "energy_released_eV": {"HSE06": 3.08, "DD-r²SCAN": 3.68, "HISS": 3.75, "r²SCAN": 2.57}, "barrier_rests_on_an_extended_curve_in": "HSE06, DD-r²SCAN, HISS and r²SCAN", "barrier_on_the_curves_eV": {"HSE06": "over 2.5", "DD-r²SCAN": "over 2.5", "HISS": "over 2.5"}, "Marcus's_barrier_eV": {"HSE06": "over 2.5", "DD-r²SCAN": "over 2.5", "HISS": "over 2.5", "r²SCAN": "over 2.5"}, "emitted_light_eV": {"HSE06": 2.61, "DD-r²SCAN": 3.17, "HISS": 3.25, "r²SCAN": 2.13}, "its_width_at_0_K_eV": {"HSE06": 0.52, "DD-r²SCAN": 0.53, "HISS": 0.54, "r²SCAN": 0.49}, "absorbed_light_that_frees_the_carrier_eV": {"HSE06": 3.53, "DD-r²SCAN": 4.16, "HISS": 4.24, "r²SCAN": 3.0}, "doubts_on_the_cross_section": "In HSE06 the capture releases over three times its relaxation energy, where one vibration gives far too little, and other routes usually take over.", "direct_multiphonon_cross_section_at_300_K_cm²": {"HSE06": "under 1e-24", "DD-r²SCAN": "under 1e-24", "HISS": "under 1e-24", "r²SCAN": 2e-24}, "in_HSE06": {"coupling_eV_per_u½Å": 0.049, "coupling_taken_at": "Ni_B(-1)", "Sommerfeld_factor_at_300_K": 1.0}}, "hole_capture": {"reaction": "Ni_B(-1) + h⁺ → Ni_B(0)", "centre": "attractive", "energy_released_eV": {"HSE06": 2.71, "DD-r²SCAN": 3.0, "HISS": 2.9, "r²SCAN": 2.42}, "barrier_on_the_curves_eV": {"HSE06": "over 2.5", "DD-r²SCAN": "over 2.5", "HISS": "over 2.5", "r²SCAN": "over 2.5"}, "Marcus's_barrier_eV": {"HSE06": "over 2.5", "DD-r²SCAN": "over 2.5", "HISS": "over 2.5", "r²SCAN": 2.29}, "emitted_light_eV": {"HSE06": 2.26, "DD-r²SCAN": 2.52, "HISS": 2.41, "r²SCAN": 2.0}, "its_width_at_0_K_eV": {"HSE06": 0.5, "DD-r²SCAN": 0.51, "HISS": 0.52, "r²SCAN": 0.48}, "absorbed_light_that_frees_the_carrier_eV": {"HSE06": 3.18, "DD-r²SCAN": 3.51, "HISS": 3.4, "r²SCAN": 2.86}, "doubts_on_the_cross_section": "In HSE06 the capture releases over three times its relaxation energy, where one vibration gives far too little, and other routes usually take over. An attractive centre often captures much faster through its hydrogen-like states.", "direct_multiphonon_cross_section_at_300_K_cm²": {"HSE06": 1.7e-24, "DD-r²SCAN": "under 1e-24", "HISS": "under 1e-24", "r²SCAN": 4.2e-23}, "in_HSE06": {"coupling_eV_per_u½Å": 0.025, "coupling_taken_at": "Ni_B(0)", "Sommerfeld_factor_at_300_K": 16.0, "coefficient_at_300_K_cm³_per_s": 2e-17, "cross_section_cm²": {"150 K": 2.5e-24, "450 K": 2.5e-24}, "its_activation_energy_near_300_K_eV": 0.0}}, "agreement_between_methods": {"the_level_lies": {"in the gap's lower half": "HSE06, DD-r²SCAN, HISS and r²SCAN"}, "the_lower_barrier_on_the_curves_is": {"neither, within 0.05 eV or both too high": "HSE06, DD-r²SCAN and HISS", "the electron's": "r²SCAN"}, "the_electron's_capture_is": {"inverted": "HSE06, DD-r²SCAN, HISS and r²SCAN"}, "the_hole's_capture_is": {"inverted": "HSE06, DD-r²SCAN, HISS and r²SCAN"}, "range_of_λ_among_the_hybrids_as_percent_of_its_mean": 8}, "atoms_in_HSE06": {"orbital_that_takes_the_carrier": "By Löwdin's projections at x = 0.5 and one k-point, which can make like atoms differ, it has 57% on Ni1 (mostly d) and 21% on N4 (mostly p), and 1% on the half of the atoms that is furthest from the defect.", "bonds_and_near_distances_that_change_most_Å_from_0_to_-1": ["B1–N2 1.528 → 1.494", "B2–N3 1.528 → 1.494", "N1–B3 1.528 → 1.494", "N4–B7 1.527 → 1.496", "N4–B6 1.527 → 1.496", "B5–N4 1.527 → 1.496"], "columns": "atom | place at x = 0, in Å from the defect's middle | move to x = 1, in Å | moments at x = 0 and 1, in μB | Bader charges likewise", "nearest_atoms": ["Ni1 | 0.00 0.00 0.00 | -0.04 -0.04 0.04 | 1.82 1.50 | 1.21 1.03", "N1 | 1.03 -1.03 -1.03 | 0.01 0.01 -0.01 | 0.19 0.08 | -2.02 -2.14", "N2 | 1.03 1.03 1.03 | 0.01 0.01 -0.01 | 0.19 0.08 | -2.03 -2.14", "N3 | -1.03 1.03 -1.03 | 0.01 0.01 -0.01 | 0.19 0.08 | -2.03 -2.14", "N4 | -1.03 -1.03 1.03 | -0.05 -0.05 0.05 | 0.19 0.04 | -2.03 -2.20", "B1 | 1.84 1.84 0.02 | -0.01 -0.01 0.00 | 0.01 0.00 | 2.24 2.25", "B2 | -0.02 1.84 -1.84 | 0.00 -0.01 0.01 | 0.01 0.00 | 2.24 2.25", "B3 | 1.84 -0.02 -1.84 | -0.01 0.00 0.01 | 0.01 0.00 | 2.24 2.25", "B4 | 1.84 0.02 1.84 | -0.01 0.02 -0.02 | 0.01 0.01 | 2.24 2.24", "B5 | -1.84 -0.02 1.84 | 0.00 -0.02 0.00 | 0.01 0.01 | 2.24 2.24", "B6 | -0.02 -1.84 1.84 | -0.02 0.00 0.00 | 0.01 0.01 | 2.24 2.24", "B7 | -1.84 -1.84 0.02 | 0.00 0.00 0.02 | 0.01 0.01 | 2.24 2.24"]}, "curves_in_HSE06": {"columns": "x | Q in u½Å | the cell's energy in eV above its own minimum, of Ni_B(0) | of Ni_B(-1). Brackets mark a point that the curve leaves out, as one charge's electrons are changing their state there or before it, and a dash one that wasn't obtained.", "points": ["-3.00 | -2.11 | 2.593 | –", "-2.19 | -1.54 | 1.396 | –", "-1.42 | -1.00 | 0.597 | –", "-0.68 | -0.48 | 0.139 | (0.757)", "0.00 | 0.00 | 0.000 | 0.317", "0.25 | 0.18 | 0.019 | 0.179", "0.50 | 0.35 | 0.075 | 0.080", "0.75 | 0.53 | 0.169 | 0.020", "1.00 | 0.70 | 0.300 | 0.000", "1.66 | 1.17 | 0.829 | 0.142", "2.36 | 1.66 | 1.675 | 0.602", "3.07 | 2.16 | 2.832 | 1.402", "3.81 | 2.69 | 4.360 | 2.601"]}, "host_crystal": {"primitive_cell_Å": ["1.8049 -1.8049 0.0000", "-1.8049 0.0000 -1.8049", "1.8049 1.8049 0.0000"], "supercell_matrix": [[-3, 0, 3], [-3, 0, -3], [-3, -6, -3]], "nearest_image_Å": 10.8, "means_over_directions_in_r²SCAN": {"optical_permittivity": 4.46, "static_permittivity": 6.93, "mean_longitudinal_optical_phonon_meV": 161}, "masses_of_one_band_and_valley_in_HSE06": {"electron": {"density_of_states": 0.41, "harmonic_mean": 0.37}, "hole": {"density_of_states": 1.0, "harmonic_mean": 0.49}}}, "run_times": ["HSE06 relaxation and search for lower electronic states in our DFT code, 3 runs (216 atoms): 19 to 44 s each on one H100.", "HSE06 in our DFT code: both charges' relaxations, the points of both curves, and the searches for lower electronic states (216 atoms): 244 s on one H100.", "HSE06 relaxation of the perfect supercell, and band edges in the primitive cell, in our DFT code (216 atoms): 10 s on one H100.", "HSE06 electron–phonon couplings with the band edges in our DFT code (216 atoms): 111 s on one H100.", "DD-r²SCAN in our DFT code: both charges' relaxations, the points of both curves, and the searches for lower electronic states (216 atoms): 209 s on one H100.", "DD-r²SCAN relaxation of the perfect supercell, and band edges in the primitive cell, in our DFT code (216 atoms): 12 s on one H100.", "HISS in our DFT code: both charges' relaxations, the points of both curves, and the searches for lower electronic states (216 atoms): 256 s on one H100.", "HISS relaxation of the perfect supercell, and band edges in the primitive cell, in our DFT code (216 atoms): 22 s on one H100.", "r²SCAN in our DFT code: both charges' relaxations, the points of both curves, and the searches for lower electronic states (216 atoms): 712 s on 32 vCPUs (AMD EPYC 9755).", "r²SCAN relaxation of the perfect supercell, and band edges in the primitive cell, in our DFT code (216 atoms): 12 s on 32 vCPUs (AMD EPYC 9755)."]}